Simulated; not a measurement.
{"formula": "KF", "space_group": "Fm-3m", "property": "relaxed structure and ground state", "method": {"name": "r²SCAN+rVV10", "program": "dft", "in_general": "The crystal is relaxed with density functional theory in a plane-wave PAW code, using r²SCAN+rVV10, with spin. That is r²SCAN, a meta-GGA functional, with the nonlocal rVV10 term for dispersion forces. DFT starts from a learned potential's guess (PET-MAD or PET-OMat) where that lies near the starting structure, and from the starting structure too where the guess goes far. A few collinear magnetic orders are tried wherever a moment survives, and the relaxation keeps the starting symmetry unless such an order lowers it. All this is at 0 K, for perfectly ordered crystals, without zero-point energy, spin–orbit coupling or a Hubbard U."}, "values": {"volume_Å3_per_atom": 18.4, "density_g_per_cm3": 2.62, "formation_energy_eV_per_atom": -2.967, "cohesive_energy_eV_per_atom": 3.87, "band_gap_eV": 6.92, "least_direct_gap_eV": 6.92, "magnetic_order": "none"}, "structure": {"cell": {"a": 5.28}, "sites": [["K", "4a", 0, 0, 0], ["F", "4b", 0.5, 0.5, 0.5]], "relaxed_in": "r²SCAN+rVV10", "starting_structure": "a measured one from the Crystallography Open Database", "before_relaxation": {"space_group": "Fm-3m", "cell": {"a": 5.347}, "sites": [["K", "4a", 0, 0, 0], ["F", "4b", 0.5, 0.5, 0.5]]}}, "measured": ["Measured at an unlisted temperature: a = 5.347 Å (Wyckoff, Crystal Structures, volume 1, 1963; COD 9008652). The relaxed volume is 3.7% smaller."], "notes_on_the_results": {"notes": ["Relaxed KF: space group Fm-3m, 2 atoms in the primitive cell, 18.40 Å³ per atom, 2.62 g/cm³", "Neighbours: K has 6 F at 2.64 Å [KF₆ octahedron]. F has 6 K at 2.64 Å. The shortest K–K distance is 3.73 Å.", "Formation energy: −2.967 eV per atom, from bcc K (space group Im-3m) and F₂ molecules.", "Cohesive energy: 3.87 eV per atom, from free atoms. The elements' own are K 0.92, F 0.89.", "Magnetism: no moments survive from a start with parallel spins.", "Band gap (r²SCAN+rVV10): 6.92 eV, direct, at Γ."]}, "run_times": {"this_calculation": ["r²SCAN+rVV10 single point, 2 runs (2 atoms): 1 s (1,024 k-points) and 2 s (6×6×6 k-mesh, spin-polarised) on 4 vCPUs (Intel Xeon).", "r²SCAN+rVV10 relaxation (2 atoms, 6×6×6 k-mesh, 5 steps): 4 s on 4 vCPUs (Intel Xeon).", "r²SCAN+rVV10 single point with band energies, 2 runs (2 atoms, 6×6×6 k-mesh): 1 s (bands at 68 k-points) and 1 s (bands at 2 k-points) on 4 vCPUs (Intel Xeon).", "Together these used 36 vCPU-seconds."]}}